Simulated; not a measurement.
{"formula": "InGa3P4", "space_group": "P-43m", "property": "point defect", "of": {"defect": "Ga on In's site"}, "method": {"name": "HSE06 supercell at one k-point, with the atoms held where r²SCAN left them after a search in PBEsol, and corrected for its size", "program": "VASP 6.6.1, with our DFT code for the band gap and the permittivities, and pydefect 0.10.1 for the correction", "known_error": "This sort of defect wasn't checked systematically, but donors' levels deeper than 0.1 eV were 0.3 eV from measured ones on average, and anion vacancies' 0.5 eV."}, "notes": ["VASP then ran HSE06 on one of the defect's structures and on the perfect cell, with the atoms held. Those are the states that were stable in r²SCAN or might become so, and the hybrid hasn't tested any other charge. The valence-band top is the perfect cell's highest level, moved by r²SCAN's step from its k-point to the true top, and the gap of 2.0 eV is HSE06's by our DFT code.", "An electron that might trap itself beside it wasn't sought. Only the nearest neighbours are listed, so longer bonds may be left out.", "The remaining notes are on the crystal's structure and ground state.", "The gap in r²SCAN is typically 20 to 30% too narrow, by our tests."], "values": {"host_band_gap_eV": 2.04, "stable_charges": [0], "transition_levels": []}, "structure": {"cell": {"a": 5.566}, "sites": [["In", "1a", 0, 0, 0], ["Ga", "3c", 0, 0.5, 0.5], ["P", "4e", 0.2602, 0.2602, 0.2602]], "relaxed_in": "r²SCAN", "starting_structure": "an ordered model of a disordered alloy, made by putting other elements into a structure from the Materials Project or the Crystallography Open Database and relaxing it with the learned potential PET-OMat"}, "ground_state": {"method": "r²SCAN", "program": "our DFT code", "energy_above_hull_meV_per_atom": 25, "magnetic_order": "none"}, "repeats": [{"of": "the study of a defect in HSE06", "report": ["Our DFT code repeated one HSE06 run for each charge that counts, on the structure that was picked from VASP's runs, with its own PAW files. Counting from the valence-band top, it has no level in the gap. VASP's values are in brackets. The gap, the step from the supercell's k-point to the true valence-band top and the permittivity weren't repeated. Our DFT code's orbitals weren't examined, so VASP's runs decide which states count.", "VASP finds no donor level, and the states that our DFT code repeated give none. VASP finds no acceptor level, and the states that our DFT code repeated give none."], "run_times": {"this_calculation": ["Our DFT code, HSE06 single point, 2 runs (48 atoms, 1 k-point): 34 to 35 s each on 16 vCPUs (AMD EPYC).", "Our DFT code, r²SCAN single point with band energies (8 atoms, 108 k-points, bands at 26 k-points): 8 s on 4 vCPUs (AMD EPYC).", "Together these used 19 vCPU-minutes."]}}], "notes_on_the_results": {"notes": ["Charges from +2 to −2 were calculated, in a supercell of 48 atoms whose images lie 9.6 Å apart. There, at one mean-value k-point, away from Γ, VASP relaxed 15 defect structures with PBEsol, and then, with r²SCAN, the best at each charge that the defect held. A relaxation stops, often at its first step in the second functional, once it is predicted to gain under 4 meV more in the first or 8 meV in the second, and that gain is counted. One that runs out of steps may have up to 50 meV left. The size correction (after Kumagai and Oba) uses a static permittivity of 11.9.", "The defect is neutral at every Fermi level, with no level found in the gap. No positive state was found to be stable in the gap. No negative state was found to be stable in the gap.", "Counting from the valence-band top, the study from r²SCAN's energies, in the same gap, has no level in the gap.", "At a charge of 0, it has 4 P at 2.36 Å, where In had 4 P at 2.51 Å."]}, "run_times": {"this_property": ["Our DFT code, r²SCAN single point (8 atoms, 54 k-points): 6 s on 4 vCPUs (AMD EPYC).", "Our DFT code, HSE06 single point with band energies (8 atoms, 54 k-points, bands at 1 k-point): 13 s on 16 vCPUs (AMD EPYC).", "Our DFT code, r²SCAN single point with band energies (8 atoms, 108 k-points, bands at 4 k-points): 6 s on 4 vCPUs (AMD EPYC).", "Our DFT code, r²SCAN DFPT Γ-point phonons, permittivity and Born charges with their ground state (8 atoms, 5×5×5 k-mesh, 7×7×7 k-mesh for the density and further k-points of its own for the field's response): 20 s on 16 vCPUs (AMD EPYC).", "pydefect, finite-size charge corrections, 14 runs: 2 s each on 4 vCPUs, summing to 28 s.", "Its runs, timed or not, include those on the perfect crystal, and the semilocal search for the defect's structures."]}}